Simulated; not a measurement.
{"step": "AlH2(CH3)* → AlH(CH3)* + H*", "face": "γ-TiAl(110)", "about": "Part of a network of reactions for the thermal atomic layer deposition of TiAl on itself. The slab was cut from the crystal at rev-vdW-DF2's lattice (a = 2.808, c = 4.064 Å), and is 8.4 Å thick, with its lowest 57% of atoms held and Al outermost. Its indices are those of the usual four-atom cell, whose a is √2 times that one. In rev-vdW-DF2 it had the lowest surface energy, by only 1 to 3%, of 8 endings of 5 low-index faces that aren't polar, each in its smallest cell, at chemical potentials midway between those of the film's equilibria with its two neighbouring solids. In rev-vdW-DF2's tests of this slab with Cl, CO and an adatom, a finer k-mesh than the energies' moved an energy of adsorption by up to 0.02 eV (1.3%), a wider cell (where the site was the same) by 0.02 eV (1.4%), and more held layers by 0.09 eV (6.0%), where the percentages are of those energies' mean size. The film is taken to be this form of the crystal, though it may grow in another, or be amorphous. The clean slab has no moment in rev-vdW-DF2, but r²SCAN+rVV10 has a magnetic state that is 5 meV an atom lower, which isn't used.", "method": "Plane-wave PAW DFT in our DFT code. rev-vdW-DF2 made the structures and vibrations, from starts that learned potentials proposed, and r²SCAN+rVV10, optB88-vdW and RPBE are single points on those structures. optB88-vdW is close kin to rev-vdW-DF2, so their agreement shows little, and RPBE has no dispersion, so it binds large fragments too weakly. A star marks what is adsorbed. Each fragment is alone in its cell on a clean face, where a film that grows is crowded and rough. Energies are electronic, with no zero-point energy unless they say so. The slab is Al48Ti36, with its lowest 48 atoms held, in a cell of 1.37 nm² by 25 Å, with a dipole correction. Its k-mesh is 2×2 shifted for structures and 3×3 for energies, which are extrapolated from a Gaussian smearing of 0.2 eV. Each energy had a search for lower electronic states. rev-vdW-DF2's also tested for a magnet, and the other methods have spin only where it found one. Wavenumbers are with the slab held still, so by the reduced mass the stretch of a bond to one of its atoms is too low, by up to about half where that atom is much the lighter. Reactants and products are each at their lowest found, and apart, from runs that aren't among those timed here. Free molecules and solids were relaxed in rev-vdW-DF2 too, in cells and meshes of their own, and each method has one cutoff for them and the slab. Atoms count as bonded within 1.22 times the sum of their covalent radii plus 0.1 Å, and hollows of different stacking aren't told apart.", "search": "The learned potential PET-MAD began 18 scans and 40 guesses with the bonds half made, and refined the lowest, which it also tried at 24 other places. Another learned potential climbed from 32 copies of the lowest tops. DFT tried 3 of the lowest paths, and a lower one may exist. Moves between sites and conformers are taken to be faster than the step. One calculator jumped between all these structures, which is the likely cause of any warning on its trajectory's energy.", "known_errors": ["Against 15 barriers of small molecules on Ru, Rh, Ir and NiAl, derived from measurements (three are those of functionals that match molecular beams, one of them RPBE), the mean absolute error was 0.41 eV (46% of the mean size) in rev-vdW-DF2, 0.50 (55%) in r²SCAN+rVV10, 0.35 (39%) in optB88-vdW and 0.16 (18%) in RPBE. On average rev-vdW-DF2 put the 7 from the gas 0.56 eV (77%) too low, the 5 splittings on the surface 0.29 eV (31%) too low and the 3 recombinations 0.28 eV (22%) too high. In rev-vdW-DF2, 29 differences between them of over 0.2 eV (0.87 on average) were 58% off, and 86% had the right sign. So rev-vdW-DF2 missed our pass mark (0.2 eV and 25%, with differences under 50% off and 85% right in sign). RPBE met it. Trends between faces are barely tested. No measured case had a halogen, a precursor or a large ligand, or was on Mo or a silicide.", "In all 26 whole reactions that were checked against tabulated enthalpies (of metal halides, carbonyls and RuO₄), all four methods put the way from the gaseous precursor to the film too far uphill, by a mean 1.6 to 1.9 eV a molecule (47% to 57% of the mean size). Their spread doesn't show this error, and how it's shared among the steps is unknown.", "A random 162 steps were searched again on PET-MAD alone, about three times as hard and from another seed. In rev-vdW-DF2 its top was over 0.1 eV lower (about 14% of a typical barrier) in 24, and that much higher in 11. Only 10 of the lower ones were converged saddles that lead to the products, and those were at most 0.5 eV lower.", "As a test of the program alone, VASP made r²SCAN+rVV10 single points on the same structures for 1099 steps of smaller fragments without spin. Its barriers differed from our DFT code's by a mean 0.004 eV (0.6% of their mean size), and by at most 0.03."], "outcome": "The top is a saddle that was converged on DFT's forces, with a negative curvature along its mode. DFT relaxations from its two sides gave the structures before and after it. Those could stop at 0.05 eV/Å, so either may be a shelf and no true minimum.", "top_above_the_reactants_eV": {"rev-vdW-DF2": 0.01, "r²SCAN+rVV10": 0.0, "optB88-vdW": 0.01, "RPBE": 0.01, "range": "0.01 eV, of values near zero (0.01 eV without RPBE)"}, "top_above_the_free_molecule_eV": {"rev-vdW-DF2": -2.02, "r²SCAN+rVV10": -2.29, "optB88-vdW": -1.93, "RPBE": -1.49, "range": "0.80 eV, 41% of their mean size (0.36 eV without RPBE)", "signs": "agree"}, "reaction_energy_eV": {"rev-vdW-DF2": -0.42, "r²SCAN+rVV10": -0.47, "optB88-vdW": -0.41, "RPBE": -0.43, "range": "0.06 eV, 14% of their mean size (0.06 eV without RPBE)", "signs": "agree"}, "rates": {"about": "By transition-state theory, at kT/h over the highest in free energy of the top and the two sides, with no tunnelling, diffusion or count of equivalent paths. Where two fragments meet, a constant is per site, and is to be multiplied by both coverages. The adsorbate's atoms vibrate harmonically on a rigid slab, with imaginary modes and those under 50 cm⁻¹ raised to that, which understates the entropy of what is loosely bound.", "°C": [200, 300, 400], "forward": {"rev-vdW-DF2_zero_point_change_to_the_top_eV": -0.01, "rev-vdW-DF2_prefactor_over_the_top_at_300_°C_per_s": "2.0e+12", "log10_rate_constant_per_s": {"rev-vdW-DF2": [12.3, 12.3, 12.3], "r²SCAN+rVV10": [12.4, 12.4, 12.4], "optB88-vdW": [12.3, 12.3, 12.3], "RPBE": [12.3, 12.3, 12.3], "range": [0.1, 0.1, 0.1], "range_without_RPBE": [0.1, 0.1, 0.1]}}, "backward": {"rev-vdW-DF2_zero_point_change_to_the_top_eV": -0.02, "rev-vdW-DF2_prefactor_over_the_top_at_300_°C_per_s": "2.8e+12", "log10_rate_constant_per_s": {"rev-vdW-DF2": [8.1, 8.9, 9.4], "r²SCAN+rVV10": [7.6, 8.5, 9.1], "optB88-vdW": [8.1, 8.9, 9.4], "RPBE": [8.0, 8.8, 9.3], "range": [0.5, 0.4, 0.3], "range_without_RPBE": [0.5, 0.4, 0.3]}}, "from_the_gas": {"about": "Of an ideal gas that is trapped at every collision, and then either leaves or takes this step, on 15 sites a nm².", "collisions_per_site_and_s_at_10_Pa": [12000.0, 11000.0, 10000.0], "log10_chance_per_collision": {"rev-vdW-DF2": [0.0, 0.0, 0.0], "r²SCAN+rVV10": [0.0, 0.0, 0.0], "optB88-vdW": [0.0, 0.0, 0.0], "RPBE": [0.0, 0.0, 0.0], "range": [0.0, 0.0, 0.0], "range_without_RPBE": [0.0, 0.0, 0.0]}}}, "in_rev-vdW-DF2": {"apart": {"AlH2(CH3)*": "Al to 2 Al and 2 Ti; H to 1 Al; H to 1 Al and 1 Ti", "AlH(CH3)*": "Al to 4 Al and 1 Ti; H to 1 Al", "H*": "H to 1 Al and 2 Ti"}, "along_the_path": {"before": {"eV_against_the_top_on_the_structures_mesh": -0.02, "parting_Al1–H6_Å": 1.94, "bonded": "Al to 2 Al and 2 Ti; H to 1 Al and 1 Ti; H to 1 Al"}, "top": {"eV_against_the_top_on_the_structures_mesh": 0.0, "parting_Al1–H6_Å": 2.29, "bonded": "Al to 2 Al and 2 Ti; H to 1 Al and 1 Ti; H to 1 Al"}, "after": {"eV_against_the_top_on_the_structures_mesh": -0.44, "parting_Al1–H6_Å": 3.99, "bonded": "Al to 3 Al and 1 Ti; H to 1 Al and 2 Ti; H to 1 Al"}}, "at_the_top": {"bonds_to_the_slab_Å": {"Al1–Al(s)": [2.55, 2.72], "Al1–Ti(s)": [2.77, 2.94], "H6–Al(s)": [1.83], "H6–Ti(s)": [1.88], "H7–Al(s)": [1.7]}, "own_bonds_Å": {"Al1–C2": 1.97, "C2–H3": 1.1, "C2–H4": 1.1, "C2–H5": 1.1, "Al1–H7": 1.83}, "bader_charge_e": -1.32, "bader_charges_e": {"Al1": 1.03, "C2": -0.71, "H3": 0.0, "H4": -0.01, "H5": 0.0, "H6": -0.74, "H7": -0.9}, "work_function_eV": {"clean": 4.29, "with_it": 4.28}, "d_band_centre_of_the_bonded_atoms_when_clean_eV": 1.13, "largest_move_of_a_slab_atom_Å": 0.41, "wavenumbers_cm-1": "55i 81 99 109 199 248 342 599 615 623 648 821 1002 1167 1209 1392 1398 1453 2928 3004 3010", "structure_Å": "Al1 0.00 0.00 1.29; C2 0.67 0.08 3.14; H3 0.42 -0.85 3.68; H4 1.76 0.21 3.20; H5 0.20 0.91 3.68; H6 -0.55 -2.10 0.57; H7 -1.74 -0.33 1.75; Ti(s) 0.11 -1.66 -1.13; Ti(s) 0.13 1.08 -1.26; Al(s) -2.26 -0.23 0.14; Al(s) 2.36 -0.30 -0.04; Al(s) -1.98 -3.10 -0.02"}}, "notes": ["No barrier was sought between the gas and its adsorbed state."], "run_times": ["a search for a fragment's poses with the learned potential PET-MAD (91 atoms): 185 s on 16 vCPUs (AMD EPYC).", "a search for a step's saddles with the learned potential PET-MAD (91 atoms): 1,211 s on 16 vCPUs (AMD EPYC).", "rev-vdW-DF2 search for a saddle and its ends in our DFT code, with the learned potential PET-MAD choosing the steps, 2 runs (91 atoms): 326 to 382 s each on 16 vCPUs (AMD EPYC).", "rev-vdW-DF2 relaxation of a slab in our DFT code (84 atoms): 24 s on 16 vCPUs (AMD EPYC).", "rev-vdW-DF2 single point on a slab in our DFT code, with a search for lower electronic states, 3 runs (84 to 91 atoms): 22 to 270 s each on 16 vCPUs (AMD EPYC).", "r²SCAN+rVV10 single point on a slab in our DFT code, with a search for lower electronic states, 2 runs (84 to 91 atoms): 85 to 262 s each on 16 vCPUs (AMD EPYC, Intel Xeon).", "optB88-vdW single point on a slab in our DFT code, with a search for lower electronic states, 2 runs (84 to 91 atoms): 35 to 81 s each on 16 vCPUs (AMD EPYC, Intel Xeon).", "RPBE single point on a slab in our DFT code, with a search for lower electronic states, 2 runs (84 to 91 atoms): 26 to 32 s each on 16 vCPUs (AMD EPYC).", "searches for saddles and their ends with a learned potential, and not DFT (91 atoms): 7 s on one shared H100.", "rev-vdW-DF2 force constants of an adsorbate by finite differences in our DFT code, 2 runs (91 atoms): 266 to 917 s each on 16 vCPUs (AMD EPYC, Intel Xeon)."]}